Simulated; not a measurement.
{"formula": "CdSb", "space_group": "Pbca", "property": "the elastic constants, and the bulk, shear and Young's moduli", "method": {"name": "small strains, starting from the crystal as relaxed in vdW-DF2", "program": "VASP 6.6.1", "run_in": "vdW-DF2", "as_run": ["VASP strained the relaxed crystal, in vdW-DF2."], "by_quantity": ["bulk modulus: vdW-DF2, Hill's mean"], "in_general": "The cell is strained slightly along each independent direction, its atoms are relaxed, and the elastic constants are read from the stresses, in the ground state's own method and magnetic order. The moduli are Hill's means for a dense polycrystal at 0 K. They say how a perfect crystal gives at first, and nothing of when it yields or breaks. Our DFT code, VASP or ABINIT gives the forces and stresses, and our own scripts fit the constants to them. Outside our DFT code they also relax the atoms, and they correct VASP's stress for its cutoff."}, "notes": ["VASP strained the relaxed crystal, in vdW-DF2."], "caution": "Some of these results are doubtful; see the notes after them.", "structure": {"cell": {"a": 7.103, "b": 8.617, "c": 8.967}, "sites": [["Cd", "8c", 0.063, 0.128, 0.1342], ["Sb", "8c", 0.1343, 0.5739, 0.8982]], "relaxed_in": "vdW-DF2", "starting_structure": "a measured one from the Crystallography Open Database"}, "values": {"bulk_modulus_in_GPa": 25, "shear_modulus_in_GPa": 11, "Young's_modulus_in_GPa": 30}, "notes_on_the_results": {"notes": ["Elastic constants in GPa (atoms relaxed under strains of about 2%, x along a and y in the plane of a and b): C₁₁ = 25.6, C₁₂ = 20.3, C₁₃ = 20.8, C₂₂ = 47.3, C₂₃ = 20.0, C₃₃ = 45.9, C₄₄ = 11.9, C₅₅ = 16.6, C₆₆ = 13.4.", "A polycrystal, by Hill's mean: bulk modulus 25.5 GPa, shear modulus 11.3 GPa, Young's modulus 29.5 GPa, Poisson's ratio 0.31.", "A strain moves atoms by up to 0.07 Å, so a constant may depend on the strain's size."]}, "run_times": {"this_calculation": ["The learned potential PET-OMat, finite-difference Hessian to precondition DFT's relaxation, 7 runs (16 atoms): 8 to 11 s each on 4 vCPUs (AMD EPYC), summing to 66 s.", "VASP, vdW-DF2 relaxation in a fixed cell for the elastic constants, 7 runs (16 atoms, 392 k-points): from 25 min (2 steps) to 95 min (7 steps) on 32 vCPUs, summing to 6.9 h.", "VASP, vdW-DF2 single point for the elastic constants (16 atoms, 392 k-points): 16 min on 32 vCPUs (AMD EPYC).", "Together these used 229 vCPU-hours."]}}